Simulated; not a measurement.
{"formula": "ScNiPtCu", "space_group": "Pmmm", "property": "surface energy and work function", "of": {"face": "(1 1 1)", "termination": "ScNiPtCu, with ScNiPtCu at 2.20 Å beneath it as cut"}, "method": {"name": "r²SCAN on a slab", "program": "dft", "known_error": "In our r²SCAN tests, work functions were 0.2 eV too low on average and up to 0.7 (37 faces of 16 crystals), and five elements' mean surface energies within 21% of measurement; compounds' are untested."}, "notes": ["The slab has no spin, so any moment that Ni would take up at the face is left out.", "The surface stress is rough: in our test on one face of a metal, it went from 0.8 to 1.9 N/m with the mesh and the thickness.", "The cut breaks 7.9 Ni–Cu (2.69 Å), 7.9 Ni–Pt (2.75 Å), 7.9 Pt–Cu (2.67 Å), 7.9 Sc–Cu (2.75 Å), 7.9 Sc–Ni (2.67 Å) and 7.9 Sc–Pt (2.69 Å) bonds per nm², for the two new faces together.", "The slab is bare and stoichiometric. A learned potential (PET-OMat) chose its cut and starting positions, from which r²SCAN relaxed it. A reconstruction may have been missed, and no other thickness was tried.", "The values leave out spin–orbit coupling."], "values": {"surface_energy_J_per_m2": 1.65, "work_function_eV": 4.4, "tensile_surface_stress_averaged_over_directions_N_per_m": 2.7, "outer_atoms_move_out_from_slab_middle_A": {"Sc": 0.1, "Pt": -0.05, "Ni": -0.14, "Cu": -0.06}}, "structure": {"cell": {"a": 3.697, "b": 3.85, "c": 3.921}, "sites": [["Sc", "1a", 0, 0, 0], ["Ni", "1f", 0.5, 0.5, 0], ["Pt", "1d", 0.5, 0, 0.5], ["Cu", "1g", 0, 0.5, 0.5]], "relaxed_in": "r²SCAN", "starting_structure": "a calculated one from the Alexandria database", "slab": {"atoms": 28, "thickness_A": 15.4, "surface_cell": {"a": 5.34, "b": 5.39, "gamma": 61.6}}}, "ground_state": {"method": "r²SCAN", "program": "dft", "energy_above_hull_meV_per_atom": 12, "magnetic_order": "none"}, "run_times": {"this_property": ["The learned potential PET-OMat, first guess at the structure, which DFT may not use (4 atoms): 12 s on 4 vCPUs (AMD EPYC).", "The learned potential PET-OMat, screening and relaxations of candidate slabs, 3 runs (at most 112 atoms): from 31 s (1 face) to 1.7 min (12 faces) on 16 vCPUs, summing to 2.9 min.", "r²SCAN relaxation in a fixed cell, 3 runs (cell with vacuum): from 25 s (28 atoms, 49 k-points, 4 steps) to 34 s (16 atoms, 100 k-points, 5 steps) on 16 vCPUs, summing to 88 s.", "r²SCAN single point, 3 runs (cell with vacuum): from 28 s (16 atoms, 225 k-points) to 45 s (16 atoms, 210 k-points) on 16 vCPUs, summing to 1.8 min.", "r²SCAN single point, 3 runs (4 atoms): from 40 s (3,825 k-points) to 68 s (3,630 k-points) on 4 vCPUs (Intel Xeon), summing to 2.5 min.", "Together these used 1.8 vCPU-hours.", "These runs were for 3 cuts of its faces together."]}}